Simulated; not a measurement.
{"formula": "Ca2Pd4Ga5", "space_group": "Fmmm", "property": "optical response and colour of a metal", "method": {"name": "r²SCAN", "program": "dft", "known_error": "In our tests on 21 metals, its reflectance near 633 nm missed the measured one by 4 percentage points in the median, but by 19 to 28 in copper, TiN and AuAl₂, and in an earlier test by 38 in VN."}, "notes": ["The spectrum is that of independent particles, without local fields or spin–orbit coupling. The free electrons' damping isn't calculated, but taken as 0.1 eV. The transitions between bands are smeared by 0.1 eV, and their lifetimes, which would smooth peaks and dips, are left out.", "A reflectance is a flat surface's at normal incidence, and the colour is that of its mirror reflection in daylight. They and ε are means over polarisations. The film is free-standing and has that mean ε, and the sunlight is AM1.5G. The sphere is far smaller than the wavelength, and a value for a range is a mean over photon energy.", "The lowest plasmon is taken as the first energy at which ε₁ rises through zero with an ε₂ under 2, or under 5 if that zero is sharp. The strongest peak of energy loss can lie far higher. Over 8 eV ε₁ often grazes zero, so the plasmon can be many eV wide, and another zero could have counted. Its energy hasn't been tested against measurement."], "structure": {"cell": {"a": 5.4, "b": 9.273, "c": 16.285}, "sites": [["Ca", "8i", 0, 0, 0.364], ["Pd", "16m", 0, 0.1621, 0.1281], ["Ga", "4a", 0, 0, 0], ["Ga", "8e", 0.25, 0.25, 0], ["Ga", "8f", 0.25, 0.25, 0.25]], "relaxed_in": "r²SCAN", "starting_structure": "a calculated one from the Alexandria database"}, "values": {"unscreened_plasma_energy_of_free_electrons_eV": 4.43, "least_unscreened_plasma_energy_over_polarisations_eV": 3.84, "polarisation_of_plasmon_and_onset": "along a", "lowest_plasmon_eV": 12.75, "interband_onset_eV": null, "reflectance_percent": {"450 nm": 47, "550 nm": 53, "633 nm": 59, "650 nm": 59}, "permittivity_at_633_nm": {"ε1": -5.8, "ε2": 13}, "interband_ε2": {"0.5 eV": 83, "0.75 eV": 51, "1 eV": 28, "1.25 eV": 19, "1.5 eV": 14, "2 eV": 12, "3 eV": 9.1, "5 eV": 6.3}, "plasmonic_quality_−ε1/ε2_at_633_nm": 0.44, "colour_CIELAB": {"L*": 78, "a*": 2, "b*": 6, "C*": 7}, "sunlight_absorbed_by_an_opaque_piece_percent": 37, "daylight_through_a_10_nm_film_percent": 35, "width_of_hyperbolic_range_eV": 0.0, "absorption_of_a_small_sphere_in_water_um2_per_um3": {"400 to 700 nm": 25, "700 to 1350 nm": 6.6}, "mean_interband_ε2_from_800_to_2500_nm": 34}, "ground_state": {"method": "r²SCAN", "program": "dft", "energy_above_hull_meV_per_atom": 62, "magnetic_order": "none"}, "notes_on_the_results": {"notes": ["The free electrons' plasma energy is 4.43 eV (4.8 along a, 3.8 along b and 4.6 along c). The plasmon is given for light polarised along a, where the crystal conducts best. That polarisation's ε₁ first rises through zero at 1.68 eV, but with an ε₂ of 13 that is too damped to count as a plasmon. The lowest zero that is sharp, or has little loss, is the plasmon at 12.75 eV.", "For light polarised along a, the ε₂ of the transitions between bands is already over 1 at 0.3 eV, the lowest energy that is looked at, so no onset is given. A clear window, in which it stays under 1 just above the plasmon, is looked for only where the plasmon lies under 5 eV.", "At 633 nm, by axis, ε is −1.4 + 16i along a, −6.5 + 10i along b and −9.5 + 14i along c. Depending on the polarisation, it reflects 52% along a, 59% along b and 65% along c, a contrast of 13 points.", "The absorption of a small sphere of it in water has no strong, clear peak between 0.5 and 5 eV, but rises to 73 μm² per μm³ by 5 eV. The sphere's plasmon needs ε₁ near −3.5 and a small ε₂.", "From 3.12 eV to 4.71 eV, ε₁ is negative for one polarisation and positive for another, and that is the widest of several such stretches. But to count as hyperbolic it has to be larger in size than ε₂ in both, and no such range is 0.05 eV wide. Within that stretch it comes nearest at 3.85 eV, where ε is −0.99 + 7.6i along a, 1.4 + 5.7i along b and −1.8 + 7.2i along c."]}, "run_times": {"this_property": ["r²SCAN single point with independent-particle optics (11 atoms, 288 k-points, 144-point k-mesh for the optics, 170 bands, k·p interpolation between the k-points): 2.3 min on 4 vCPUs (AMD EPYC)."]}}